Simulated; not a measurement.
{"formula": "Ca3MgN2", "space_group": "C2/m", "property": "relaxed structure and formation energy", "method": {"name": "r²SCAN+rVV10", "program": "dft", "known_error": "On layered crystals in our tests, it missed measured formation enthalpies by 0.08 eV per atom and volumes by 1.9% on average. Its competing phases and elements may have used any of our builds. Put on one zero, their energies agreed within 0.13 meV per atom in nine of ten, but about one magnetic run in fifty ended in another state."}, "notes": ["A learned potential took the relaxation's first steps, and DFT finished it. No distortion of lower symmetry was looked for, except any that an order of spins or orbitals brings, so the crystal may be unstable against one.", "The hull is built from a list of measured and predicted phases of these elements, in the same method. Most of those were relaxed by a learned potential and then loosely by DFT, which in a few left the potential's cell as it was.", "The states at the Fermi level are averaged over about 0.1 eV.", "A label such as Ca1 counts that element's sites, in the structure's order.", "The formation energy is relative to fcc Ca, hcp Mg and N₂ molecules.", "Our list of phases has no other structure of this formula, so none was compared."], "caution": "Some of these results are doubtful; see the notes after them.", "values": {"formation_energy_eV_per_atom": -0.851, "energy_above_hull_meV_per_atom": 60, "cohesive_energy_eV_per_atom": 3.86, "band_gap_eV": 0.0, "states_at_fermi_level_per_eV_per_atom": 0.25, "unenhanced_sommerfeld_coefficient_mJ_per_K2_per_mol_of_atoms": 0.59, "density_g_per_cm3": 2.19, "volume_Å3_per_atom": 21.79, "magnetic_order": "none", "dimensions_of_bonding": 2, "is_polar": false, "nearest_neighbours_Å": {"Mg–N": 2.14, "Ca–N": 2.35}, "neighbours": {"Ca1": "3 N (1 at 2.36 and 2 at 2.38 Å) [CaN₃, with angles of 92 and 94°]", "Ca2": "3 N (2 at 2.37 and 1 at 2.47 Å) [CaN₃, with angles of 93 and 95°]", "Ca3": "3 N (1 at 2.35 and 2 at 2.43 Å) [CaN₃, with angles of 92 and 95°]", "Mg": "3 N (1 at 2.14 and 2 at 2.18 Å) [MgN₃, with angles of 104 and 106°]", "N1": "2 Mg at 2.18 Å and 4 Ca (1 at 2.35, 1 at 2.36 and 2 at 2.43 Å) [NMg₂Ca₄ octahedron, angles 81 to 106°]", "N2": "1 Mg at 2.14 Å and 5 Ca (2 at 2.37, 2 at 2.38 and 1 at 2.47 Å) [NMgCa₅ octahedron, angles 82 to 98°]"}, "shortest_distances_of_other_pairs_Å": {"Ca–Mg": 2.97, "Ca–Ca": 3.23, "Mg–Mg": 3.48}, "lowest_mixture_of_other_formulas": [{"formula": "Ca2N", "space_group": "R-3m", "share_of_atoms": 0.625, "formation_energy_eV_per_atom": -0.931, "structure_is_from": "the Materials Project"}, {"formula": "CaMg2N2", "space_group": "P-3m1", "share_of_atoms": 0.312, "formation_energy_eV_per_atom": -1.029, "structure_is_from": "the Materials Project"}, {"formula": "CaMg2", "space_group": "P6_3/mmc", "share_of_atoms": 0.062, "formation_energy_eV_per_atom": -0.133, "structure_is_from": "the Materials Project"}], "energy_above_that_mixture_meV_per_atom": 60}, "structure": {"cell": {"a": 15.189, "b": 3.485, "c": 11.941, "beta": 124.16}, "sites": [["Ca", "4i", 0.1426, 0, 0.2167], ["Ca", "4i", 0.3519, 0, 0.5226], ["Ca", "4i", 0.3543, 0, 0.0429], ["Mg", "4i", 0.1839, 0, 0.7449], ["N", "4i", 0.2449, 0, 0.124], ["N", "4i", 0.2528, 0, 0.63]], "relaxed_in": "r²SCAN+rVV10", "before_relaxation": {"source": "a calculated one from the Alexandria database", "space_group": "C2/m", "cell": {"a": 15.265, "b": 3.52, "c": 12.034, "beta": 124.52}, "sites": [["Ca", "4i", 0.1425, 0, 0.216], ["Ca", "4i", 0.3525, 0, 0.5234], ["Ca", "4i", 0.3548, 0, 0.0439], ["Mg", "4i", 0.1825, 0, 0.7438], ["N", "4i", 0.2445, 0, 0.1234], ["N", "4i", 0.2527, 0, 0.6297]]}}, "notes_on_the_results": {"notes": ["Through its 3 N, Ca1 shares edges with 1 Ca and 2 Mg, and corners with 9 Ca (Ca–N–Ca 94 to 180°). Through its 3 N, Ca2 shares edges with 3 Ca, and corners with 6 Ca (Ca–N–Ca 94 to 180°) and 3 Mg. Through its 3 N, Ca3 shares edges with 2 Ca and 1 Mg, and corners with 5 Ca (Ca–N–Ca 92 to 177°) and 4 Mg. Through its 3 N, Mg shares edges with 3 Ca, and corners with 7 Ca and 2 Mg (Mg–N–Mg 106°).", "The strongest bonds, judged by their lengths, form layers, and the shortest contact between those is Ca–Ca at 4.04 Å.", "The relaxed crystal is itself among the listed phases, one from Alexandria.", "No moments survive from a start with parallel spins.", "Its electrons could fill whole bands, but these overlap the next by at least 1.43 eV.", "The Ca–Ca contact of 4.04 Å isn't counted as a bond, but is at most 5% longer than the bonds in Ca metal, so the crystal's bonding may well be three-dimensional after all."]}, "run_times": {"relaxation_and_ground_state": ["The learned potential PET-MAD, first guess at the structure, which DFT may not use (12 atoms): 13 s on 4 vCPUs (AMD EPYC).", "r²SCAN+rVV10 single point, 2 runs (12 atoms): 12 s (120 k-points, light settings) and 37 s (48 k-points, spin-polarised) on 4 vCPUs (AMD EPYC).", "r²SCAN+rVV10 single point (12 atoms, 120 k-points, spin-polarised, light settings): 9 s on 16 vCPUs (AMD EPYC).", "r²SCAN+rVV10 relaxation, 2 runs (12 atoms): 16 s (400 k-points, 3 steps) and 18 s (144 k-points, 8 steps) on 16 vCPUs (AMD EPYC).", "r²SCAN+rVV10 single point with band energies (12 atoms, 225 k-points, bands at 270 k-points): 17 s on 16 vCPUs (AMD EPYC).", "Together these used 20 vCPU-minutes."]}}